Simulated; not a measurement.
{"formula": "Y3Co8Cu", "space_group": "R3m", "property": "magnetic moments under pressure", "method": {"name": "r²SCAN, from cells of slightly less and more volume with the shape and atoms relaxed, at 0 K", "program": "dft", "known_error": "In our tests of r²SCAN on three strongly magnetic metals, the net moment's fall with pressure was within 12% of the measured one in two of them, but three times too small in YFe₂, and in 29 crystals whose d ln m/d ln V was 1 or more, another meta-GGA found no magnetic order in half, and typically differed by a factor of two in the rest."}, "notes": ["The remaining notes are on the crystal's structure and ground state.", "r²SCAN puts the magnetic metals Cr, Fe and Co too low in energy beside many of their compounds, so one that has been made can seem unstable, most of all where that element is among its competing phases.", "r²SCAN can give a metal moments that are too large, or that the real one lacks, and can choose the wrong order."], "caution": "Some of these results are doubtful; see the notes after them.", "values": {"log_moment_slope_with_log_volume": 0.87, "hydrostatic_bulk_modulus_GPa": 123}, "structure": {"cell": {"a": 4.993, "c": 24.336}, "sites": [["Y", "3a", 0, 0, 0], ["Y", "3a", 0, 0, 0.1301], ["Y", "3a", 0, 0, 0.5141], ["Co", "3a", 0, 0, 0.3151], ["Co", "3a", 0, 0, 0.8171], ["Co", "9b", 0.1623, 0.8377, 0.9027], ["Co", "9b", 0.1673, 0.8327, 0.398], ["Cu", "3a", 0, 0, 0.6352]], "relaxed_in": "r²SCAN", "starting_structure": "a calculated one from the Alexandria database"}, "ground_state": {"method": "r²SCAN", "program": "dft", "energy_above_hull_meV_per_atom": 100, "magnetic_order": "ferromagnetic"}, "notes_on_the_results": {"notes": ["With 2% less and more volume (steps of 0.02 in ln V), and the shape and atoms relaxed, in the same magnetic order, the pressure changes by +2.56 and −2.34 GPa, which is a bulk modulus of 123 GPa. Each 1% of volume changes a by 0.33% and c by 0.34%.", "The integral of the spin density's size, which is 1.38 μB per atom, changes by −1.76% when squeezed and by +1.70% when stretched, so d ln m/d ln V is 0.87. The net moment changes by −0.113 and +0.114 μB per formula unit.", "Its elastic constants didn't settle whether the structure is mechanically stable, and these results are for it with its symmetry kept."]}, "run_times": {"this_property": ["r²SCAN relaxation in a fixed cell, 7 runs (12 atoms, 500 k-points, spin-polarised): from 25 s to 2.1 min (both of those: 3 steps) on 16 vCPUs, summing to 9.2 min."]}}